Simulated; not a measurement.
{"formula": "Y6CuAl5", "space_group": "Cmmm", "property": "relaxed structure and formation energy", "method": {"name": "r²SCAN", "program": "dft", "known_error": "On alloys and other crystals with few anions or none in our tests, it missed measured formation enthalpies by 0.05 eV per atom and volumes by 1.5% on average. Its competing phases and elements may have used any of our builds. Put on one zero, their energies agreed within 0.13 meV per atom in nine of ten, but about one magnetic run in fifty ended in another state."}, "notes": ["A learned potential took the relaxation's first steps, and DFT finished it. No distortion of lower symmetry was looked for, except any that an order of spins or orbitals brings, so the crystal may be unstable against one.", "The hull is built from a list of measured and predicted phases of these elements, in the same method. Most of those were relaxed by a learned potential and then loosely by DFT, which in a few left the potential's cell as it was.", "In our tests the cohesive energies of 22 transition metals missed by 0.4 eV per atom on average, and a compound carries its elements' errors in proportion.", "The states at the Fermi level are averaged over about 0.1 eV.", "A label such as Y1 counts that element's sites, in the structure's order.", "The formation energy is relative to hcp Y (ferromagnetic in r²SCAN, unlike the real metal; the moments lower that metal by about 40 meV per Y atom), fcc Cu and fcc Al.", "Our list of phases has no other structure of this formula, so none was compared."], "values": {"formation_energy_eV_per_atom": -0.399, "energy_above_hull_meV_per_atom": 48, "cohesive_energy_eV_per_atom": 4.28, "band_gap_eV": 0.0, "states_at_fermi_level_per_eV_per_atom": 0.45, "unenhanced_sommerfeld_coefficient_mJ_per_K2_per_mol_of_atoms": 1.06, "density_g_per_cm3": 4.38, "volume_Å3_per_atom": 23.11, "magnetic_order": "none", "dimensions_of_bonding": 3, "is_polar": false, "nearest_neighbours_Å": {"Y–Cu": 3.05, "Y–Al": 3.08}, "neighbours": {"Y1": "2 Cu at 3.08 Å, 6 Al (2 at 3.09, 2 at 3.13 and 2 at 3.16 Å) and 6 Y (1 at 3.50, 4 at 3.55 and 1 at 3.68 Å)", "Y2": "1 Cu at 3.05 Å, 7 Al at 3.08 to 3.14 Å and 6 Y (3 at 3.55, 1 at 3.64 and 2 at 3.66 Å)", "Cu": "8 Y (4 at 3.05 and 4 at 3.08 Å) [cube]", "Al1": "8 Y (4 at 3.08 and 4 at 3.13 Å)", "Al2": "8 Y (6 at 3.09 and 2 at 3.13 Å)", "Al3": "8 Y (4 at 3.12, 2 at 3.14 and 2 at 3.16 Å)"}, "shortest_distances_of_other_pairs_Å": {"Al–Al": 3.55, "Cu–Al": 3.59}, "lowest_mixture_of_other_formulas": [{"formula": "Y3Al2", "space_group": "I4/mcm", "share_of_atoms": 0.417, "formation_energy_eV_per_atom": -0.4, "structure_is_by_analogy": true}, {"formula": "YAl", "space_group": "Pbcm", "share_of_atoms": 0.333, "formation_energy_eV_per_atom": -0.479, "structure_is_by_analogy": true}, {"formula": "YCuAl", "space_group": "P-62m", "share_of_atoms": 0.25, "formation_energy_eV_per_atom": -0.483, "structure_is_from": "the Materials Project"}], "energy_above_that_mixture_meV_per_atom": 48}, "structure": {"cell": {"a": 5.072, "b": 15.216, "c": 7.189}, "sites": [["Y", "4k", 0, 0, 0.2437], ["Y", "8n", 0, 0.3367, 0.2466], ["Cu", "2b", 0.5, 0, 0], ["Al", "2c", 0.5, 0, 0.5], ["Al", "4i", 0, 0.1669, 0], ["Al", "4j", 0, 0.1685, 0.5]], "relaxed_in": "r²SCAN", "before_relaxation": {"source": "a calculated one from the Alexandria database", "space_group": "Cmmm", "cell": {"a": 5.086, "b": 15.263, "c": 7.185}, "sites": [["Y", "4k", 0, 0, 0.2443], ["Y", "8n", 0, 0.3364, 0.2471], ["Cu", "2b", 0.5, 0, 0], ["Al", "2c", 0.5, 0, 0.5], ["Al", "4i", 0, 0.1666, 0], ["Al", "4j", 0, 0.168, 0.5]]}}, "notes_on_the_results": {"notes": ["The relaxed crystal is itself among the listed phases, one from Alexandria.", "No lower state came from starting with parallel or opposed spins."]}, "run_times": {"relaxation_and_ground_state": ["The learned potential PET-MAD, first guess at the structure, which DFT may not use (12 atoms): 15 s on 4 vCPUs (AMD EPYC).", "r²SCAN single point, 8 runs (12 atoms): from 12 s (144 k-points, light settings) to 40 s (144 k-points, spin-polarised, light settings) on 4 vCPUs (AMD EPYC), summing to 3.1 min.", "r²SCAN single point, 4 runs: from 8 s (12 atoms, 320 k-points) to 21 s (24 atoms, 72 k-points, spin-polarised, light settings) on 16 vCPUs (AMD EPYC), summing to 54 s.", "r²SCAN relaxation (12 atoms, 144 k-points, 4 steps): 11 s on 16 vCPUs (AMD EPYC).", "r²SCAN single point with band energies (12 atoms, 160 k-points, bands at 152 k-points): 12 s on 16 vCPUs (AMD EPYC).", "Together these used 34 vCPU-minutes."]}}